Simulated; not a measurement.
{"material": "amorphous Ca₀.₉B₀.₁O₁.₀₅ on GaN", "family": "amorphous insulators on GaN and silicon carbide", "design": {"channel": "GaN", "host": "Ca", "guest": "B", "share": 0.1, "nitrogen": 0}, "what": "one periodic stack of amorphous Ca₀.₉B₀.₁O₁.₀₅ and GaN(0001), with two interfaces", "formula": "Ca53Ga120B6H18N120O71", "method": "Quenched from the melt with the learned potential PET-MAD, and partly relaxed in r²SCAN with the channel's inner planes held. The barriers use this stack's line-up, HSE06 edges for the channel, and dielectric-dependent PBE0 edges for the vibrating glass. The channel is two mirrored halves, whose backs are capped with hydrogen and face each other across a gap.", "check_against_measurements": {"summary": "Barriers for holes were compared with 18 photoemission values from three groups, mostly of simple oxides on GaN. A change of insulator within one group's values was 0.63 eV off, against 1.03 eV for predicting no change, but among the metal oxides alone it was hardly better than predicting no change. Barriers for electrons failed the same check (1.6 eV off, no better than no change), and oxynitrides, the interface's own dipole and the other properties are unchecked.", "properties": {"barrier for holes": {"bar": "missed, with an error in a change of 0.63 eV, where 0.5 was allowed and predicting no change gives 1.03", "least_change_taken_as_resolved": "0.65 eV"}}, "failed": {"barrier for electrons": "an error in a change of 1.63 eV, against a bar of 0.50 and 1.60 for predicting no change"}}, "known_limit": "Against 12 measured cases on GaN and SiC, ten of this method's conduction edges were within about 0.8 eV, as often high as low. MgO's was about 3 eV too low, and that of an oxide of Al and Ti 1.5 eV too high. So a change in the barrier for electrons between insulators was no better than predicting none.", "caveats": ["By our own rule, a cell is partly crystallised if its cations' strongest Bragg peak is over half a perfect crystal's. Glassy ones have 0.15 to 0.4 of it, and some lie between.", "The hybrid's gaps of these glasses can miss those of real films by about 2 eV either way. Silica's is 9.9 eV against a measured 8.9 (Afanas'ev and Stesmans, 2000), and MgO's barriers on GaN are 2.3 eV for holes and 0.1 for electrons, against a measured 1.2 and 2.8 (Supardan and colleagues, 2019)."], "quench_ps": 13.8, "partly_crystallised": false, "strongest_bragg_peak_of_the_cations": 0.408, "barriers_ev": {"electrons": 2.0, "holes": 0.042}, "r2scan_gap_at_one_k_point_ev": 0.454, "largest_force_left_ev_angstrom": 0.223, "structure_from_learned_potential": {"lattice_angstrom": [[9.567, 5.524, 0.0], [-9.567, 5.524, 0.0], [0.0, 0.0, 54.063]], "sites_fractional": [["Ga", 0.0132, 0.5149, 0.5209], ["Ga", 0.1695, 0.8343, 0.5122], ["Ga", 0.0131, 0.9969, 0.5213], ["Ga", 0.1564, 0.3229, 0.521], ["Ga", 0.3485, 0.6625, 0.5211], ["Ga", 0.3442, 0.1812, 0.5209], ["Ga", 0.502, 0.5015, 0.5124], ["Ga", 0.6791, 0.8492, 0.5214], ["Ga", 0.489, 0.9883, 0.5209], ["Ga", 0.6836, 0.3305, 0.521], ["Ga", 0.8251, 0.6585, 0.5209], ["Ga", 0.835, 0.1677, 0.5129], ["N", 0.184, 0.6724, 0.5068], ["N", 0.3343, 0.0082, 0.5071], ["N", 0.172, 0.1669, 0.5078], ["N", 0.3268, 0.4881, 0.5067], ["N", 0.5064, 0.8334, 0.5078], ["N", 0.517, 0.3392, 0.5072], ["N", 0.668, 0.6752, 0.5074], ["N", 0.8492, 0.0058, 0.507], ["N", 0.66, 0.155, 0.5069], ["N", 0.8407, 0.5019, 0.5078], ["N", 0.9952, 0.8235, 0.507], ["N", 0.0006, 0.3409, 0.5073], ["Ga", 0.1687, 0.6653, 0.4705], ["Ga", 0.3356, 0.0032, 0.4706], ["Ga", 0.1672, 0.1667, 0.4718], ["Ga", 0.3305, 0.4985, 0.4705], ["Ga", 0.5009, 0.8333, 0.4718], ["Ga", 0.5021, 0.3321, 0.4707], ["Ga", 0.6689, 0.67, 0.4707], ["Ga", 0.8352, 0.9989, 0.4707], ["Ga", 0.6641, 0.1651, 0.4706], ["Ga", 0.8343, 0.5003, 0.4718], ["Ga", 0.9974, 0.8322, 0.4706], ["Ga", 0.0019, 0.3361, 0.4707], ["N", 0.0, 0.5, 0.4591], ["N", 0.1667, 0.8333, 0.4591], ["N", 0.0, 0.0, 0.4591], ["N", 0.1667, 0.3333, 0.4591], ["N", 0.3333, 0.6667, 0.4591], ["N", 0.3333, 0.1667, 0.4591], ["N", 0.5, 0.5, 0.4591], ["N", 0.6667, 0.8333, 0.4591], ["N", 0.5, 0.0, 0.4591], ["N", 0.6667, 0.3333, 0.4591], ["N", 0.8333, 0.6667, 0.4591], ["N", 0.8333, 0.1667, 0.4591], ["Ga", 0.0, 0.5, 0.4229], ["Ga", 0.1667, 0.8333, 0.4229], ["Ga", 0.0, 0.0, 0.4229], ["Ga", 0.1667, 0.3333, 0.4229], ["Ga", 0.3333, 0.6667, 0.4229], ["Ga", 0.3333, 0.1667, 0.4229], ["Ga", 0.5, 0.5, 0.4229], ["Ga", 0.6667, 0.8333, 0.4229], ["Ga", 0.5, 0.0, 0.4229], ["Ga", 0.6667, 0.3333, 0.4229], ["Ga", 0.8333, 0.6667, 0.4229], ["Ga", 0.8333, 0.1667, 0.4229], ["N", 0.1667, 0.6667, 0.4111], ["N", 0.3333, 1.0, 0.4111], ["N", 0.1667, 0.1667, 0.4111], ["N", 0.3333, 0.5, 0.4111], ["N", 0.5, 0.8333, 0.4111], ["N", 0.5, 0.3333, 0.4111], ["N", 0.6667, 0.6667, 0.4111], ["N", 0.8333, 1.0, 0.4111], ["N", 0.6667, 0.1667, 0.4111], ["N", 0.8333, 0.5, 0.4111], ["N", 0.0, 0.8333, 0.4111], ["N", 1.0, 0.3333, 0.4111], ["Ga", 0.1667, 0.6667, 0.3749], ["Ga", 0.3333, 1.0, 0.3749], ["Ga", 0.1667, 0.1667, 0.3749], ["Ga", 0.3333, 0.5, 0.3749], ["Ga", 0.5, 0.8333, 0.3749], ["Ga", 0.5, 0.3333, 0.3749], ["Ga", 0.6667, 0.6667, 0.3749], ["Ga", 0.8333, 1.0, 0.3749], ["Ga", 0.6667, 0.1667, 0.3749], ["Ga", 0.8333, 0.5, 0.3749], ["Ga", 0.0, 0.8333, 0.3749], ["Ga", 1.0, 0.3333, 0.3749], ["N", 0.0, 0.5, 0.363], ["N", 0.1667, 0.8333, 0.363], ["N", 0.0, 0.0, 0.363], ["N", 0.1667, 0.3333, 0.363], ["N", 0.3333, 0.6667, 0.363], ["N", 0.3333, 0.1667, 0.363], ["N", 0.5, 0.5, 0.363], ["N", 0.6667, 0.8333, 0.363], ["N", 0.5, 0.0, 0.363], ["N", 0.6667, 0.3333, 0.363], ["N", 0.8333, 0.6667, 0.363], ["N", 0.8333, 0.1667, 0.363], ["Ga", 0.0, 0.5, 0.3268], ["Ga", 0.1667, 0.8333, 0.3268], ["Ga", 0.0, 0.0, 0.3268], ["Ga", 0.1667, 0.3333, 0.3268], ["Ga", 0.3333, 0.6667, 0.3268], ["Ga", 0.3333, 0.1667, 0.3268], ["Ga", 0.5, 0.5, 0.3268], ["Ga", 0.6667, 0.8333, 0.3268], ["Ga", 0.5, 0.0, 0.3268], ["Ga", 0.6667, 0.3333, 0.3268], ["Ga", 0.8333, 0.6667, 0.3268], ["Ga", 0.8333, 0.1667, 0.3268], ["N", 0.1667, 0.6667, 0.315], ["N", 0.3333, 1.0, 0.315], ["N", 0.1667, 0.1667, 0.315], ["N", 0.3333, 0.5, 0.315], ["N", 0.5, 0.8333, 0.315], ["N", 0.5, 0.3333, 0.315], ["N", 0.6667, 0.6667, 0.315], ["N", 0.8333, 1.0, 0.315], ["N", 0.6667, 0.1667, 0.315], ["N", 0.8333, 0.5, 0.315], ["N", 0.0, 0.8333, 0.315], ["N", 1.0, 0.3333, 0.315], ["H", 0.3333, 1.0, 0.2961], ["H", 0.1667, 0.1667, 0.2961], ["H", 0.3333, 0.5, 0.2961], ["H", 0.5, 0.8333, 0.2961], ["H", 0.6667, 0.6667, 0.2961], ["H", 0.6667, 0.1667, 0.2961], ["H", 0.8333, 0.5, 0.2961], ["H", 0.0, 0.8333, 0.2961], ["H", 1.0, 0.3333, 0.2961], ["Ga", 0.0002, 0.5031, 0.0058], ["Ga", 0.1635, 0.8305, 0.9995], ["Ga", 0.0085, 0.0074, 0.9967], ["Ga", 0.169, 0.3345, 0.9988], ["Ga", 0.3412, 0.6718, 0.9983], ["Ga", 0.3446, 0.1625, 0.9996], ["Ga", 0.4933, 0.4927, 0.9973], ["Ga", 0.6647, 0.8305, 0.0065], ["Ga", 0.5041, 0.0003, 0.9992], ["Ga", 0.6722, 0.3406, 0.9995], ["Ga", 0.8343, 0.673, 0.996], ["Ga", 0.83, 0.1667, 0.0067], ["N", 0.1711, 0.6658, 0.0118], ["N", 0.3347, 0.9917, 0.0123], ["N", 0.1739, 0.169, 0.0107], ["N", 0.3334, 0.5015, 0.0113], ["N", 0.5024, 0.8361, 0.0134], ["N", 0.5049, 0.3355, 0.0119], ["N", 0.6635, 0.662, 0.0108], ["N", 0.836, 0.0009, 0.0112], ["N", 0.6661, 0.1704, 0.0126], ["N", 0.8374, 0.5107, 0.0121], ["N", 0.9975, 0.8373, 0.0108], ["N", 0.9989, 0.3332, 0.0123], ["Ga", 0.1696, 0.669, 0.0483], ["Ga", 0.3332, 0.9991, 0.0478], ["Ga", 0.1683, 0.1667, 0.047], ["Ga", 0.3343, 0.5007, 0.0472], ["Ga", 0.4982, 0.8336, 0.049], ["Ga", 0.4998, 0.3336, 0.0476], ["Ga", 0.666, 0.6627, 0.0478], ["Ga", 0.8357, 0.9995, 0.0491], ["Ga", 0.6638, 0.167, 0.0488], ["Ga", 0.8322, 0.5018, 0.0483], ["Ga", 0.9993, 0.8335, 0.0469], ["Ga", 0.0024, 0.3343, 0.0494], ["N", 0.0, 0.5, 0.0599], ["N", 0.1667, 0.8333, 0.0599], ["N", 0.0, 0.0, 0.0599], ["N", 0.1667, 0.3333, 0.0599], ["N", 0.3333, 0.6667, 0.0599], ["N", 0.3333, 0.1667, 0.0599], ["N", 0.5, 0.5, 0.0599], ["N", 0.6667, 0.8333, 0.0599], ["N", 0.5, 0.0, 0.0599], ["N", 0.6667, 0.3333, 0.0599], ["N", 0.8333, 0.6667, 0.0599], ["N", 0.8333, 0.1667, 0.0599], ["Ga", 0.0, 0.5, 0.0961], ["Ga", 0.1667, 0.8333, 0.0961], ["Ga", 0.0, 0.0, 0.0961], ["Ga", 0.1667, 0.3333, 0.0961], ["Ga", 0.3333, 0.6667, 0.0961], ["Ga", 0.3333, 0.1667, 0.0961], ["Ga", 0.5, 0.5, 0.0961], ["Ga", 0.6667, 0.8333, 0.0961], ["Ga", 0.5, 0.0, 0.0961], ["Ga", 0.6667, 0.3333, 0.0961], ["Ga", 0.8333, 0.6667, 0.0961], ["Ga", 0.8333, 0.1667, 0.0961], ["N", 0.1667, 0.6667, 0.1079], ["N", 0.3333, 1.0, 0.1079], ["N", 0.1667, 0.1667, 0.1079], ["N", 0.3333, 0.5, 0.1079], ["N", 0.5, 0.8333, 0.1079], ["N", 0.5, 0.3333, 0.1079], ["N", 0.6667, 0.6667, 0.1079], ["N", 0.8333, 1.0, 0.1079], ["N", 0.6667, 0.1667, 0.1079], ["N", 0.8333, 0.5, 0.1079], ["N", 0.0, 0.8333, 0.1079], ["N", 1.0, 0.3333, 0.1079], ["Ga", 0.1667, 0.6667, 0.1441], ["Ga", 0.3333, 1.0, 0.1441], ["Ga", 0.1667, 0.1667, 0.1441], ["Ga", 0.3333, 0.5, 0.1441], ["Ga", 0.5, 0.8333, 0.1441], ["Ga", 0.5, 0.3333, 0.1441], ["Ga", 0.6667, 0.6667, 0.1441], ["Ga", 0.8333, 1.0, 0.1441], ["Ga", 0.6667, 0.1667, 0.1441], ["Ga", 0.8333, 0.5, 0.1441], ["Ga", 0.0, 0.8333, 0.1441], ["Ga", 1.0, 0.3333, 0.1441], ["N", 0.0, 0.5, 0.156], ["N", 0.1667, 0.8333, 0.156], ["N", 0.0, 0.0, 0.156], ["N", 0.1667, 0.3333, 0.156], ["N", 0.3333, 0.6667, 0.156], ["N", 0.3333, 0.1667, 0.156], ["N", 0.5, 0.5, 0.156], ["N", 0.6667, 0.8333, 0.156], ["N", 0.5, 0.0, 0.156], ["N", 0.6667, 0.3333, 0.156], ["N", 0.8333, 0.6667, 0.156], ["N", 0.8333, 0.1667, 0.156], ["Ga", 0.0, 0.5, 0.1922], ["Ga", 0.1667, 0.8333, 0.1922], ["Ga", 0.0, 0.0, 0.1922], ["Ga", 0.1667, 0.3333, 0.1922], ["Ga", 0.3333, 0.6667, 0.1922], ["Ga", 0.3333, 0.1667, 0.1922], ["Ga", 0.5, 0.5, 0.1922], ["Ga", 0.6667, 0.8333, 0.1922], ["Ga", 0.5, 0.0, 0.1922], ["Ga", 0.6667, 0.3333, 0.1922], ["Ga", 0.8333, 0.6667, 0.1922], ["Ga", 0.8333, 0.1667, 0.1922], ["N", 0.1667, 0.6667, 0.204], ["N", 0.3333, 1.0, 0.204], ["N", 0.1667, 0.1667, 0.204], ["N", 0.3333, 0.5, 0.204], ["N", 0.5, 0.8333, 0.204], ["N", 0.5, 0.3333, 0.204], ["N", 0.6667, 0.6667, 0.204], ["N", 0.8333, 1.0, 0.204], ["N", 0.6667, 0.1667, 0.204], ["N", 0.8333, 0.5, 0.204], ["N", 0.0, 0.8333, 0.204], ["N", 1.0, 0.3333, 0.204], ["H", 0.3333, 1.0, 0.2229], ["H", 0.1667, 0.1667, 0.2229], ["H", 0.3333, 0.5, 0.2229], ["H", 0.5, 0.8333, 0.2229], ["H", 0.6667, 0.6667, 0.2229], ["H", 0.6667, 0.1667, 0.2229], ["H", 0.8333, 0.5, 0.2229], ["H", 0.0, 0.8333, 0.2229], ["H", 1.0, 0.3333, 0.2229], ["O", 0.8506, 0.6418, 0.7449], ["O", 0.9761, 0.382, 0.6016], ["B", 0.9011, 0.0159, 0.6244], ["O", 0.6492, 0.2741, 0.825], ["Ca", 0.813, 0.1065, 0.7679], ["Ca", 0.1859, 0.4945, 0.5748], ["Ca", 0.9959, 0.1921, 0.9376], ["O", 0.0064, 0.0299, 0.9633], ["O", 0.8577, 0.5132, 0.6435], ["O", 0.5567, 0.5193, 0.6501], ["Ca", 0.998, 0.8836, 0.7379], ["Ca", 0.994, 0.2407, 0.8232], ["O", 0.2096, 0.1593, 0.652], ["Ca", 0.7284, 0.1841, 0.8857], ["Ca", 0.6616, 0.0472, 0.6651], ["O", 0.3736, 0.1518, 0.8032], ["Ca", 0.6641, 0.2305, 0.7257], ["Ca", 0.3176, 0.5166, 0.9447], ["O", 0.9947, 0.0987, 0.7944], ["Ca", 0.5834, 0.8652, 0.9401], ["O", 0.5385, 0.6846, 0.703], ["Ca", 0.8483, 0.1611, 0.5766], ["Ca", 0.1979, 0.8212, 0.5748], ["O", 0.808, 0.2205, 0.8472], ["Ca", 0.6656, 0.5095, 0.7679], ["Ca", 0.3366, 0.3129, 0.7834], ["O", 0.8235, 0.0651, 0.6922], ["O", 0.9598, 0.0567, 0.6008], ["O", 0.5524, 0.0021, 0.967], ["Ca", 0.3368, 0.7347, 0.677], ["Ca", 0.749, 0.2917, 0.6203], ["Ca", 0.422, 0.6127, 0.6237], ["Ca", 0.3401, 0.2378, 0.7288], ["O", 0.2303, 0.3466, 0.7107], ["Ca", 0.161, 0.0298, 0.8166], ["Ca", 0.6556, 0.4803, 0.9429], ["O", 0.1871, 0.8102, 0.6541], ["Ca", 0.5544, 0.1532, 0.7847], ["B", 0.3881, 0.7608, 0.9034], ["O", 0.2369, 0.0455, 0.8563], ["Ca", 0.3521, 0.9043, 0.7298], ["O", 0.0616, 0.5807, 0.5529], ["Ca", 0.0023, 0.2049, 0.7228], ["O", 0.7322, 0.2988, 0.5521], ["Ca", 0.1067, 0.3044, 0.628], ["O", 0.4686, 0.4612, 0.9639], ["O", 0.8116, 0.4751, 0.7004], ["Ca", 0.5246, 0.8271, 0.5757], ["O", 0.3867, 0.7083, 0.9661], ["O", 0.3072, 0.0442, 0.6021], ["O", 0.788, 0.2027, 0.8034], ["O", 0.144, 0.3406, 0.9661], ["O", 0.3842, 0.2427, 0.5531], ["O", 0.4717, 0.2948, 0.6944], ["O", 0.5185, 0.8261, 0.649], ["Ca", 0.5202, 0.1617, 0.5737], ["Ca", 0.3, 0.9411, 0.8849], ["B", 0.2514, 0.3342, 0.8453], ["O", 0.8797, 0.8903, 0.6347], ["Ca", 0.4114, 0.2647, 0.6234], ["O", 0.5057, 0.1739, 0.8836], ["Ca", 0.4357, 0.9465, 0.6229], ["O", 0.2395, 0.3, 0.8209], ["B", 0.0669, 0.0775, 0.7752], ["O", 0.9944, 0.7285, 0.5996], ["O", 0.6169, 0.6854, 0.5968], ["O", 0.4658, 0.4972, 0.7586], ["O", 0.3057, 0.3787, 0.6013], ["O", 0.3842, 0.1394, 0.9679], ["Ca", 0.8616, 0.5072, 0.5741], ["O", 0.4379, 0.8938, 0.9139], ["O", 0.3919, 0.626, 0.5522], ["Ca", 0.6618, 0.1903, 0.9436], ["O", 0.5835, 0.0235, 0.7512], ["O", 0.8117, 0.6822, 0.9628], ["O", 0.0484, 0.9655, 0.553], ["O", 0.2327, 0.5099, 0.6499], ["B", 0.5505, 0.2749, 0.902], ["Ca", 0.9684, 0.0133, 0.6727], ["Ca", 0.9689, 0.6636, 0.6754], ["O", 0.8563, 0.7761, 0.687], ["Ca", 0.1833, 0.1652, 0.5753], ["O", 0.4642, 0.3113, 0.9139], ["O", 0.2052, 0.0042, 0.9184], ["O", 0.6282, 0.3893, 0.5995], ["Ca", 0.8467, 0.8288, 0.5761], ["O", 0.2907, 0.7148, 0.8851], ["Ca", 0.2469, 0.1878, 0.8882], ["Ca", 0.4504, 0.2315, 0.8418], ["O", 0.141, 0.8053, 0.9667], ["O", 0.8838, 0.2975, 0.7412], ["Ca", 0.2946, 0.2286, 0.9438], ["Ca", 0.3516, 0.0692, 0.6793], ["Ca", 0.9703, 0.5258, 0.7309], ["O", 0.2188, 0.6701, 0.72], ["Ca", 0.01, 0.8553, 0.9439], ["O", 0.3024, 0.7261, 0.6001], ["Ca", 0.7044, 0.6004, 0.7128], ["Ca", 0.2834, 0.4944, 0.8845], ["Ca", 0.6655, 0.9164, 0.7197], ["O", 0.5588, 0.2926, 0.7548], ["O", 0.7248, 0.9176, 0.5533], ["O", 0.0803, 0.9606, 0.7765], ["Ca", 0.3386, 0.3853, 0.6746], ["O", 0.3714, 0.377, 0.8595], ["O", 0.1977, 0.3255, 0.9152], ["O", 0.7692, 0.6233, 0.5534], ["O", 0.4261, 0.9467, 0.553], ["Ca", 0.5205, 0.4899, 0.574], ["O", 0.0967, 0.2866, 0.5534], ["O", 0.6375, 0.0781, 0.5977], ["Ca", 0.0892, 0.6056, 0.6255], ["O", 0.6879, 0.3333, 0.9104], ["O", 0.7747, 0.1015, 0.9231], ["O", 0.8645, 0.9836, 0.741], ["Ca", 0.655, 0.7415, 0.666], ["O", 0.5581, 0.1727, 0.6478], ["O", 0.2267, 0.0042, 0.717], ["O", 0.4385, 0.6767, 0.9128], ["O", 0.1465, 0.1856, 0.7586], ["O", 0.1363, 0.3213, 0.8579], ["O", 0.4875, 0.9743, 0.6958], ["B", 0.7465, 0.2336, 0.8256], ["Ca", 0.6542, 0.3875, 0.6685], ["Ca", 0.3328, 0.9399, 0.9472], ["O", 0.7237, 0.3649, 0.9676], ["Ca", 0.7457, 0.6076, 0.6209], ["O", 0.8862, 0.108, 0.6395], ["Ca", 0.3519, 0.5556, 0.7289], ["Ca", 0.1125, 0.926, 0.6264]]}, "structure_after_r2scan": {"lattice_angstrom": [[9.567, 5.524, 0.0], [-9.567, 5.524, 0.0], [0.0, 0.0, 54.063]], "sites_fractional": [["Ga", 0.0093, 0.5127, 0.5209], ["Ga", 0.1683, 0.8334, 0.5133], ["Ga", 0.0092, 0.9943, 0.5214], ["Ga", 0.1544, 0.3216, 0.521], ["Ga", 0.3443, 0.6603, 0.5211], ["Ga", 0.3405, 0.1789, 0.5209], ["Ga", 0.5008, 0.501, 0.5134], ["Ga", 0.6755, 0.847, 0.5214], ["Ga", 0.4863, 0.9866, 0.5209], ["Ga", 0.6792, 0.3282, 0.521], ["Ga", 0.8227, 0.6567, 0.5209], ["Ga", 0.8335, 0.1669, 0.5141], ["N", 0.1807, 0.6709, 0.5069], ["N", 0.3322, 0.007, 0.507], ["N", 0.1686, 0.1647, 0.5077], ["N", 0.3257, 0.487, 0.5067], ["N", 0.5031, 0.8313, 0.5078], ["N", 0.5137, 0.3379, 0.5073], ["N", 0.6661, 0.6741, 0.5073], ["N", 0.8462, 0.0045, 0.5072], ["N", 0.6586, 0.1535, 0.507], ["N", 0.8372, 0.4993, 0.5077], ["N", 0.9938, 0.8219, 0.507], ["N", 0.9985, 0.3395, 0.5072], ["Ga", 0.1687, 0.6656, 0.4709], ["Ga", 0.335, 0.0029, 0.4709], ["Ga", 0.1669, 0.1664, 0.4719], ["Ga", 0.3305, 0.4982, 0.4708], ["Ga", 0.5006, 0.8331, 0.472], ["Ga", 0.502, 0.3324, 0.4711], ["Ga", 0.6684, 0.6697, 0.471], ["Ga", 0.8352, 0.9993, 0.4711], ["Ga", 0.6641, 0.1648, 0.471], ["Ga", 0.8339, 0.5, 0.4719], ["Ga", 0.9975, 0.8319, 0.471], ["Ga", 0.0013, 0.3358, 0.471], ["N", 0.0, 0.5, 0.4591], ["N", 0.1667, 0.8333, 0.4591], ["N", 0.0, 0.0, 0.4591], ["N", 0.1667, 0.3333, 0.4591], ["N", 0.3333, 0.6667, 0.4591], ["N", 0.3333, 0.1667, 0.4591], ["N", 0.5, 0.5, 0.4591], ["N", 0.6667, 0.8333, 0.4591], ["N", 0.5, 0.0, 0.4591], ["N", 0.6667, 0.3333, 0.4591], ["N", 0.8333, 0.6667, 0.4591], ["N", 0.8333, 0.1667, 0.4591], ["Ga", 0.0, 0.5, 0.4229], ["Ga", 0.1667, 0.8333, 0.4229], ["Ga", 0.0, 0.0, 0.4229], ["Ga", 0.1667, 0.3333, 0.4229], ["Ga", 0.3333, 0.6667, 0.4229], ["Ga", 0.3333, 0.1667, 0.4229], ["Ga", 0.5, 0.5, 0.4229], ["Ga", 0.6667, 0.8333, 0.4229], ["Ga", 0.5, 0.0, 0.4229], ["Ga", 0.6667, 0.3333, 0.4229], ["Ga", 0.8333, 0.6667, 0.4229], ["Ga", 0.8333, 0.1667, 0.4229], ["N", 0.1667, 0.6667, 0.4111], ["N", 0.3333, 1.0, 0.4111], ["N", 0.1667, 0.1667, 0.4111], ["N", 0.3333, 0.5, 0.4111], ["N", 0.5, 0.8333, 0.4111], ["N", 0.5, 0.3333, 0.4111], ["N", 0.6667, 0.6667, 0.4111], ["N", 0.8333, 1.0, 0.4111], ["N", 0.6667, 0.1667, 0.4111], ["N", 0.8333, 0.5, 0.4111], ["N", 0.0, 0.8333, 0.4111], ["N", 1.0, 0.3333, 0.4111], ["Ga", 0.1667, 0.6667, 0.3749], ["Ga", 0.3333, 1.0, 0.3749], ["Ga", 0.1667, 0.1667, 0.3749], ["Ga", 0.3333, 0.5, 0.3749], ["Ga", 0.5, 0.8333, 0.3749], ["Ga", 0.5, 0.3333, 0.3749], ["Ga", 0.6667, 0.6667, 0.3749], ["Ga", 0.8333, 1.0, 0.3749], ["Ga", 0.6667, 0.1667, 0.3749], ["Ga", 0.8333, 0.5, 0.3749], ["Ga", 0.0, 0.8333, 0.3749], ["Ga", 1.0, 0.3333, 0.3749], ["N", 0.0, 0.5, 0.363], ["N", 0.1667, 0.8333, 0.363], ["N", 0.0, 0.0, 0.363], ["N", 0.1667, 0.3333, 0.363], ["N", 0.3333, 0.6667, 0.363], ["N", 0.3333, 0.1667, 0.363], ["N", 0.5, 0.5, 0.363], ["N", 0.6667, 0.8333, 0.363], ["N", 0.5, 0.0, 0.363], ["N", 0.6667, 0.3333, 0.363], ["N", 0.8333, 0.6667, 0.363], ["N", 0.8333, 0.1667, 0.363], ["Ga", 0.0, 0.5, 0.3268], ["Ga", 0.1667, 0.8333, 0.3268], ["Ga", 0.0, 0.0, 0.3268], ["Ga", 0.1667, 0.3333, 0.3268], ["Ga", 0.3333, 0.6667, 0.3268], ["Ga", 0.3333, 0.1667, 0.3268], ["Ga", 0.5, 0.5, 0.3268], ["Ga", 0.6667, 0.8333, 0.3268], ["Ga", 0.5, 0.0, 0.3268], ["Ga", 0.6667, 0.3333, 0.3268], ["Ga", 0.8333, 0.6667, 0.3268], ["Ga", 0.8333, 0.1667, 0.3268], ["N", 0.1667, 0.6667, 0.315], ["N", 0.3333, 1.0, 0.315], ["N", 0.1667, 0.1667, 0.315], ["N", 0.3333, 0.5, 0.315], ["N", 0.5, 0.8333, 0.315], ["N", 0.5, 0.3333, 0.315], ["N", 0.6667, 0.6667, 0.315], ["N", 0.8333, 1.0, 0.315], ["N", 0.6667, 0.1667, 0.315], ["N", 0.8333, 0.5, 0.315], ["N", 0.0, 0.8333, 0.315], ["N", 1.0, 0.3333, 0.315], ["H", 0.3333, 1.0, 0.2961], ["H", 0.1667, 0.1667, 0.2961], ["H", 0.3333, 0.5, 0.2961], ["H", 0.5, 0.8333, 0.2961], ["H", 0.6667, 0.6667, 0.2961], ["H", 0.6667, 0.1667, 0.2961], ["H", 0.8333, 0.5, 0.2961], ["H", 0.0, 0.8333, 0.2961], ["H", 1.0, 0.3333, 0.2961], ["Ga", 0.9988, 0.5035, 0.0052], ["Ga", 0.1613, 0.831, 0.9991], ["Ga", 0.007, 0.0078, 0.9968], ["Ga", 0.1675, 0.3354, 0.9986], ["Ga", 0.3393, 0.6713, 0.9979], ["Ga", 0.3443, 0.1643, 0.9992], ["Ga", 0.4909, 0.4934, 0.9977], ["Ga", 0.6638, 0.8304, 0.0061], ["Ga", 0.5007, 0.9984, 0.9991], ["Ga", 0.6717, 0.3414, 0.9997], ["Ga", 0.8312, 0.672, 0.996], ["Ga", 0.8295, 0.1672, 0.0067], ["N", 0.1696, 0.6669, 0.0115], ["N", 0.3329, 0.993, 0.0121], ["N", 0.1733, 0.1699, 0.0106], ["N", 0.3311, 0.5017, 0.0115], ["N", 0.5013, 0.8357, 0.0131], ["N", 0.5041, 0.336, 0.0119], ["N", 0.6618, 0.6621, 0.0111], ["N", 0.835, 0.0011, 0.0113], ["N", 0.6644, 0.1693, 0.0124], ["N", 0.8367, 0.511, 0.0123], ["N", 0.9955, 0.8371, 0.0107], ["N", 0.9981, 0.3342, 0.0124], ["Ga", 0.1694, 0.669, 0.048], ["Ga", 0.3328, 0.9991, 0.0476], ["Ga", 0.1684, 0.167, 0.0468], ["Ga", 0.3338, 0.5007, 0.0472], ["Ga", 0.4981, 0.8335, 0.0487], ["Ga", 0.4996, 0.3336, 0.0475], ["Ga", 0.6658, 0.6628, 0.0477], ["Ga", 0.8355, 0.9993, 0.0489], ["Ga", 0.6635, 0.1669, 0.0486], ["Ga", 0.8323, 0.502, 0.0482], ["Ga", 0.9989, 0.8334, 0.0468], ["Ga", 0.0025, 0.3347, 0.0492], ["N", 0.0, 0.5, 0.0599], ["N", 0.1667, 0.8333, 0.0599], ["N", 0.0, 0.0, 0.0599], ["N", 0.1667, 0.3333, 0.0599], ["N", 0.3333, 0.6667, 0.0599], ["N", 0.3333, 0.1667, 0.0599], ["N", 0.5, 0.5, 0.0599], ["N", 0.6667, 0.8333, 0.0599], ["N", 0.5, 0.0, 0.0599], ["N", 0.6667, 0.3333, 0.0599], ["N", 0.8333, 0.6667, 0.0599], ["N", 0.8333, 0.1667, 0.0599], ["Ga", 0.0, 0.5, 0.0961], ["Ga", 0.1667, 0.8333, 0.0961], ["Ga", 0.0, 0.0, 0.0961], ["Ga", 0.1667, 0.3333, 0.0961], ["Ga", 0.3333, 0.6667, 0.0961], ["Ga", 0.3333, 0.1667, 0.0961], ["Ga", 0.5, 0.5, 0.0961], ["Ga", 0.6667, 0.8333, 0.0961], ["Ga", 0.5, 0.0, 0.0961], ["Ga", 0.6667, 0.3333, 0.0961], ["Ga", 0.8333, 0.6667, 0.0961], ["Ga", 0.8333, 0.1667, 0.0961], ["N", 0.1667, 0.6667, 0.1079], ["N", 0.3333, 1.0, 0.1079], ["N", 0.1667, 0.1667, 0.1079], ["N", 0.3333, 0.5, 0.1079], ["N", 0.5, 0.8333, 0.1079], ["N", 0.5, 0.3333, 0.1079], ["N", 0.6667, 0.6667, 0.1079], ["N", 0.8333, 1.0, 0.1079], ["N", 0.6667, 0.1667, 0.1079], ["N", 0.8333, 0.5, 0.1079], ["N", 0.0, 0.8333, 0.1079], ["N", 1.0, 0.3333, 0.1079], ["Ga", 0.1667, 0.6667, 0.1441], ["Ga", 0.3333, 1.0, 0.1441], ["Ga", 0.1667, 0.1667, 0.1441], ["Ga", 0.3333, 0.5, 0.1441], ["Ga", 0.5, 0.8333, 0.1441], ["Ga", 0.5, 0.3333, 0.1441], ["Ga", 0.6667, 0.6667, 0.1441], ["Ga", 0.8333, 1.0, 0.1441], ["Ga", 0.6667, 0.1667, 0.1441], ["Ga", 0.8333, 0.5, 0.1441], ["Ga", 0.0, 0.8333, 0.1441], ["Ga", 1.0, 0.3333, 0.1441], ["N", 0.0, 0.5, 0.156], ["N", 0.1667, 0.8333, 0.156], ["N", 0.0, 0.0, 0.156], ["N", 0.1667, 0.3333, 0.156], ["N", 0.3333, 0.6667, 0.156], ["N", 0.3333, 0.1667, 0.156], ["N", 0.5, 0.5, 0.156], ["N", 0.6667, 0.8333, 0.156], ["N", 0.5, 0.0, 0.156], ["N", 0.6667, 0.3333, 0.156], ["N", 0.8333, 0.6667, 0.156], ["N", 0.8333, 0.1667, 0.156], ["Ga", 0.0, 0.5, 0.1922], ["Ga", 0.1667, 0.8333, 0.1922], ["Ga", 0.0, 0.0, 0.1922], ["Ga", 0.1667, 0.3333, 0.1922], ["Ga", 0.3333, 0.6667, 0.1922], ["Ga", 0.3333, 0.1667, 0.1922], ["Ga", 0.5, 0.5, 0.1922], ["Ga", 0.6667, 0.8333, 0.1922], ["Ga", 0.5, 0.0, 0.1922], ["Ga", 0.6667, 0.3333, 0.1922], ["Ga", 0.8333, 0.6667, 0.1922], ["Ga", 0.8333, 0.1667, 0.1922], ["N", 0.1667, 0.6667, 0.204], ["N", 0.3333, 1.0, 0.204], ["N", 0.1667, 0.1667, 0.204], ["N", 0.3333, 0.5, 0.204], ["N", 0.5, 0.8333, 0.204], ["N", 0.5, 0.3333, 0.204], ["N", 0.6667, 0.6667, 0.204], ["N", 0.8333, 1.0, 0.204], ["N", 0.6667, 0.1667, 0.204], ["N", 0.8333, 0.5, 0.204], ["N", 0.0, 0.8333, 0.204], ["N", 1.0, 0.3333, 0.204], ["H", 0.3333, 1.0, 0.2229], ["H", 0.1667, 0.1667, 0.2229], ["H", 0.3333, 0.5, 0.2229], ["H", 0.5, 0.8333, 0.2229], ["H", 0.6667, 0.6667, 0.2229], ["H", 0.6667, 0.1667, 0.2229], ["H", 0.8333, 0.5, 0.2229], ["H", 0.0, 0.8333, 0.2229], ["H", 1.0, 0.3333, 0.2229], ["O", 0.8135, 0.6343, 0.745], ["O", 0.959, 0.3748, 0.6011], ["B", 0.8838, 0.0074, 0.6246], ["O", 0.5943, 0.2325, 0.8297], ["Ca", 0.7732, 0.1002, 0.7685], ["Ca", 0.174, 0.4895, 0.5752], ["Ca", 0.9782, 0.1888, 0.9374], ["O", 0.0033, 0.0312, 0.9634], ["O", 0.8393, 0.5029, 0.6442], ["O", 0.5376, 0.5122, 0.6507], ["Ca", 0.96, 0.8741, 0.7385], ["Ca", 0.9489, 0.2263, 0.8244], ["O", 0.1917, 0.1506, 0.6515], ["Ca", 0.667, 0.146, 0.8863], ["Ca", 0.6352, 0.0362, 0.6658], ["O", 0.3328, 0.1498, 0.8026], ["Ca", 0.6287, 0.2308, 0.7267], ["Ca", 0.3117, 0.5129, 0.9437], ["O", 0.9605, 0.1015, 0.7937], ["Ca", 0.567, 0.8631, 0.9384], ["O", 0.5077, 0.6721, 0.7029], ["Ca", 0.8324, 0.1532, 0.5784], ["Ca", 0.1829, 0.8161, 0.5758], ["O", 0.7558, 0.173, 0.849], ["Ca", 0.621, 0.512, 0.7674], ["Ca", 0.2863, 0.3075, 0.7838], ["O", 0.7925, 0.0421, 0.692], ["O", 0.9467, 0.0475, 0.6011], ["O", 0.5375, 0.9966, 0.9665], ["Ca", 0.3136, 0.7255, 0.6771], ["Ca", 0.7337, 0.2847, 0.6214], ["Ca", 0.4059, 0.6053, 0.6243], ["Ca", 0.3047, 0.224, 0.7292], ["O", 0.1979, 0.3329, 0.7102], ["Ca", 0.1204, 0.0253, 0.8166], ["Ca", 0.6397, 0.4721, 0.9436], ["O", 0.1667, 0.8, 0.6538], ["Ca", 0.5146, 0.1486, 0.7853], ["B", 0.3647, 0.7656, 0.9029], ["O", 0.1973, 0.041, 0.8569], ["Ca", 0.3171, 0.8917, 0.7296], ["O", 0.0515, 0.577, 0.5528], ["Ca", 0.9673, 0.1935, 0.723], ["O", 0.7214, 0.2927, 0.5522], ["Ca", 0.0904, 0.2937, 0.6281], ["O", 0.4605, 0.4617, 0.9646], ["O", 0.7837, 0.465, 0.701], ["Ca", 0.513, 0.8206, 0.576], ["O", 0.38, 0.7029, 0.9656], ["O", 0.2883, 0.0344, 0.6015], ["O", 0.7431, 0.1866, 0.8051], ["O", 0.1381, 0.3371, 0.966], ["O", 0.375, 0.2386, 0.553], ["O", 0.4478, 0.2827, 0.6955], ["O", 0.4972, 0.8172, 0.6489], ["Ca", 0.5078, 0.156, 0.5741], ["Ca", 0.2638, 0.937, 0.8843], ["B", 0.2104, 0.3376, 0.8459], ["O", 0.8615, 0.8819, 0.635], ["Ca", 0.3944, 0.2534, 0.6241], ["O", 0.4584, 0.1721, 0.8849], ["Ca", 0.4168, 0.9371, 0.6232], ["O", 0.1962, 0.2819, 0.8229], ["B", 0.0249, 0.0668, 0.775], ["O", 0.9758, 0.7203, 0.5995], ["O", 0.6031, 0.6781, 0.5968], ["O", 0.416, 0.4911, 0.7602], ["O", 0.291, 0.371, 0.6011], ["O", 0.3802, 0.1459, 0.9672], ["Ca", 0.85, 0.5004, 0.5748], ["O", 0.4307, 0.9054, 0.9114], ["O", 0.3818, 0.6208, 0.5522], ["Ca", 0.6548, 0.1883, 0.9448], ["O", 0.545, 0.0218, 0.7515], ["O", 0.8031, 0.6786, 0.9629], ["O", 0.0399, 0.9585, 0.553], ["O", 0.2117, 0.5006, 0.6492], ["B", 0.516, 0.2697, 0.9037], ["Ca", 0.947, 0.0017, 0.6733], ["Ca", 0.9503, 0.6525, 0.6769], ["O", 0.8365, 0.7672, 0.6871], ["Ca", 0.1721, 0.1581, 0.5755], ["O", 0.4429, 0.3225, 0.9156], ["O", 0.187, 0.0051, 0.9194], ["O", 0.6145, 0.3811, 0.5997], ["Ca", 0.8352, 0.8207, 0.5766], ["O", 0.2554, 0.7181, 0.887], ["Ca", 0.2361, 0.194, 0.8893], ["Ca", 0.4035, 0.2272, 0.8409], ["O", 0.1368, 0.8106, 0.9663], ["O", 0.8489, 0.2876, 0.7413], ["Ca", 0.2674, 0.2198, 0.9451], ["Ca", 0.3235, 0.0577, 0.6796], ["Ca", 0.9372, 0.5165, 0.7324], ["O", 0.1833, 0.658, 0.7192], ["Ca", 0.9976, 0.8521, 0.9438], ["O", 0.2878, 0.7178, 0.6], ["Ca", 0.6794, 0.5925, 0.7118], ["Ca", 0.2398, 0.4943, 0.8848], ["Ca", 0.6295, 0.9075, 0.7203], ["O", 0.527, 0.2948, 0.7559], ["O", 0.7151, 0.9124, 0.5533], ["O", 0.0314, 0.9465, 0.7779], ["Ca", 0.3167, 0.3766, 0.6752], ["O", 0.3275, 0.3757, 0.8607], ["O", 0.1714, 0.3217, 0.915], ["O", 0.7615, 0.6182, 0.5529], ["O", 0.4164, 0.9417, 0.5525], ["Ca", 0.5033, 0.4793, 0.5753], ["O", 0.0915, 0.2835, 0.553], ["O", 0.6205, 0.0692, 0.5978], ["Ca", 0.0728, 0.5955, 0.6266], ["O", 0.6506, 0.3102, 0.9118], ["O", 0.7538, 0.0878, 0.9239], ["O", 0.8258, 0.9754, 0.7423], ["Ca", 0.6347, 0.7381, 0.6668], ["O", 0.535, 0.164, 0.6476], ["O", 0.1935, 0.9926, 0.7167], ["O", 0.4124, 0.6787, 0.9119], ["O", 0.1082, 0.168, 0.7576], ["O", 0.1021, 0.3499, 0.8558], ["O", 0.4564, 0.9572, 0.6957], ["B", 0.6948, 0.1972, 0.8282], ["Ca", 0.6309, 0.3773, 0.6691], ["Ca", 0.3243, 0.9481, 0.946], ["O", 0.7249, 0.3675, 0.9679], ["Ca", 0.7294, 0.6008, 0.6221], ["O", 0.8667, 0.1006, 0.6389], ["Ca", 0.3151, 0.5437, 0.7285], ["Ca", 0.0926, 0.9168, 0.6267]]}, "definitions": "The barrier for holes is the channel's valence edge less the insulator's, and that for electrons is the insulator's conduction edge less the channel's. By our own rule, the glass's valence edge passes over one filled level for every 20 anions, which in oxides usually puts it 0.2 to 0.7 eV under the highest, and with nitrogen can put it further. Its conduction edge passes over up to as many empty levels that are spread over fewer than ten atoms.", "run_times": ["r²SCAN and HSE06 on the channel's crystal (4 atoms): 11 s on 16 vCPUs (Intel Xeon).", "melt, quench and vibrations of the glass with PET-MAD, 6 runs (115 atoms): 970 to 2,468 s each on 4 vCPUs (AMD EPYC, Intel Xeon).", "r²SCAN relaxation of the glass in the DFT code, 6 runs (115 atoms): 126 to 881 s each on 16 vCPUs (AMD EPYC).", "levels of the glass in the DFT code, once with HSE06 and twice with dielectric-dependent PBE0, 6 runs (115 atoms): 357 to 658 s each on 16 vCPUs (AMD EPYC, Intel Xeon).", "melt and quench of the insulator on the channel with PET-MAD, 10 runs (298 atoms): 792 to 4,414 s each on 16 vCPUs (AMD EPYC, Intel Xeon).", "r²SCAN relaxation of the stack in the DFT code, 10 runs (388 atoms): 609 to 1,426 s each on 16 vCPUs (AMD EPYC, Intel Xeon)."]}